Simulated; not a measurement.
{"formula": "LiInCl4", "space_group": "C2/m", "property": "effective masses", "method": {"name": "r²SCAN+rVV10 without spin–orbit coupling or phonons, as the bare bands' conductivity masses, averaged over each edge's carriers at 300 K", "program": "The DFT code and BoltzTraP2 26.3.1", "known_error": "We have no test on bands as narrow as its holes', whose masses depend strongly on the functional, and whose real carriers often hop as small polarons, while in our tests the electrons' masses of 12 semiconductors were 8% off HSE06's."}, "notes": ["The layers lie in the bc plane.", "A carrier's mass is the harmonic mean over directions.", "The distance to the next band is the least at one k-point, among the states within 0.1 eV of the edge.", "Coordinates of k are in the reciprocal axes of the conventional cell.", "The remaining notes are on the crystal's structure and ground state.", "The gap of a halide in r²SCAN+rVV10 is typically 25 to 35% too narrow, by our tests."], "caution": "The crystal's structure or ground state is in some doubt; see the notes after the results.", "structure": {"cell": {"a": 13.342, "b": 3.727, "c": 6.327, "beta": 118.89}, "sites": [["Li", "2a", 0, 0, 0], ["In", "2d", 0, 0.5, 0.5], ["Cl", "4i", 0.1252, 0, 0.4641], ["Cl", "4i", 0.3855, 0, 0.0602]], "relaxed_in": "r²SCAN+rVV10", "starting_structure": "a calculated one from the Alexandria database"}, "values": {"electron_mass_mₑ": 0.53, "electron_masses_by_direction_mₑ": {"along b": 0.42, "at 20° from c": 0.51, "at 20° from the normal to the bc plane": 0.75}, "electron_mass_within_layers_mₑ": 0.47, "electron_density_of_states_mass_mₑ": 0.52, "effective_density_of_conduction_states_at_300_K_per_cm3": 9.5e+18, "conduction_bottom_at": "Γ", "distance_to_the_next_conduction_band_eV": 2.78, "hole_mass_mₑ": 3.1, "hole_masses_by_direction_mₑ": {"along a": 1.2, "along b": 9.4, "normal to the ab plane": 25}, "hole_mass_within_layers_mₑ": 5.9, "hole_density_of_states_mass_mₑ": 9.6, "effective_density_of_valence_states_at_300_K_per_cm3": 7.4e+20, "valence_top_at": "near k = (0.04, 0.11, −0.29)", "distance_to_the_next_valence_band_eV": 0.09}, "ground_state": {"method": "r²SCAN+rVV10", "program": "dft", "energy_above_hull_meV_per_atom": 8, "magnetic_order": "none"}, "notes_on_the_results": {"notes": ["The remaining notes are on the crystal's structure and ground state.", "Learned potentials relaxed some other structures of this formula and put them higher, and DFT didn't calculate them, so one may still be lower."]}, "run_times": {"this_property": ["r²SCAN+rVV10 single point with band energies, 2 runs (6 atoms, 72 k-points): 8 s (bands at 1 k-point) and 23 s (bands at 112 k-points) on 4 vCPUs (Intel Xeon).", "r²SCAN+rVV10 single point with band energies, 4 runs (6 atoms, 72 k-points): from 5 s (bands at 295 k-points) to 6 s (bands at 320 k-points) on 16 vCPUs, summing to 22 s.", "BoltzTraP2, band interpolation and Boltzmann transport (6 atoms, 5 bands, 631 irreducible k-points): 8 s on 4 vCPUs (AMD EPYC).", "Together these used 8.5 vCPU-minutes."]}}